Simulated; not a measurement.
{"formula": "Cu2CdGeSe4", "space_group": "I-42m", "property": "surface energy and band edges", "of": {"face": "(1 1 0)", "terminations": ["Se, with 2 Cu at 0.16 Å beneath it as cut", "CdGeSe2, with Se at 1.88 Å beneath it as cut"]}, "method": {"name": "r²SCAN on a slab, with HSE06 for the band edges that are marked so", "program": "dft", "known_error": "In our tests on ten faces, ionisation energies were on average 0.4 eV off in HSE06 and 0.8 in r²SCAN, and up to 1.1 and 1.7 too low (MgO), and seven faces' affinities 0.3 and 0.4 eV off on average, and up to 0.9 and 1.2; the surface energy is untested."}, "notes": ["The band edges given are the crystal's own.", "Broken Ge–Se bonds may be left dangling, and a face that rebonds can have a far lower energy and other band edges.", "The surface stress is rough: in our test on one face of a metal, it went from 0.8 to 1.9 N/m with the mesh and the thickness.", "The cut breaks 4.4 Cu–Se (2.41 Å), 2.2 Cd–Se (2.66 Å) and 2.2 Ge–Se (2.41 Å) bonds per nm², for the two new faces together.", "The slab's two sides differ, so its energy and stress are their means, and any pair of numbers is in the order of the terminations.", "The slab is bare and stoichiometric. A learned potential (PET-OMat) chose its cut and starting positions, from which r²SCAN relaxed it, with its middle held. A reconstruction may have been missed.", "The remaining notes are on the crystal's structure and ground state.", "r²SCAN puts Cu's and Ag's filled d levels too high, so such a compound's gap is typically 0.6 to 1.1 eV too narrow, and can close."], "caution": "Some of these results are doubtful; see the notes after them.", "values": {"mean_surface_energy_J_per_m2": 0.48, "ionisation_energy_eV": [5.57, 5.3], "electron_affinity_eV": [5.41, 5.14], "ionisation_energy_hse06_eV": [6.05, 5.61], "electron_affinity_hse06_eV": [5.2, 4.76], "work_function_eV": [5.54, 5.27], "mean_tensile_surface_stress_averaged_over_directions_N_per_m": 0.5, "outer_atoms_move_out_from_slab_middle_A": [{"Se": 0.22}, {"Cd": -0.47, "Ge": 0.22, "Se": 0.09}]}, "structure": {"cell": {"a": 5.774, "c": 11.083}, "sites": [["Cu", "4d", 0, 0.5, 0.25], ["Cd", "2a", 0, 0, 0], ["Ge", "2b", 0, 0, 0.5], ["Se", "8i", 0.2306, 0.2306, 0.3647]], "relaxed_in": "r²SCAN", "starting_structure": "a calculated one from the Materials Project", "slab": {"atoms": 40, "thickness_A": 20.4, "surface_cell": {"a": 6.88, "b": 6.88, "gamma": 107.2}}}, "ground_state": {"method": "r²SCAN", "program": "dft", "energy_above_hull_meV_per_atom": 3, "magnetic_order": "none"}, "notes_on_the_results": {"notes": ["The slab has no gap, because its faces have states of their own or charge passes between them. Moments or a larger reconstruction could open a gap and lower the energy.", "HSE06 was run on a mesh that is coarse for a slab with no gap, so its band edges are less sure.", "The remaining notes are on the crystal's structure and ground state.", "Learned potentials relaxed some other structures of this formula and put them higher, and DFT didn't calculate them, so one may still be lower."]}, "run_times": {"this_property": ["The learned potential PET-OMat, first guess at the structure, which DFT may not use (8 atoms): 9 s on 4 vCPUs (AMD EPYC).", "The learned potential PET-OMat, screening and relaxations of candidate slabs, 4 runs (at most 128 atoms): from 41 s (1 face) to 3.4 min (12 faces) on 16 vCPUs, summing to 6.0 min.", "r²SCAN relaxation in a fixed cell, 9 runs (cell with vacuum): from 60 s (24 atoms, 16 k-points, 4 steps) to 35 min (64 atoms, 12 k-points, 6 steps) on 16 vCPUs, summing to 1.7 h.", "r²SCAN single point, 9 runs: from 12 s (8 atoms, 175 k-points) to 9.3 min (8 atoms, 1,120 k-points) on 4 vCPUs (AMD EPYC), summing to 17 min.", "r²SCAN single point, 16 runs: from 45 s (16 atoms, 105 k-points) to 14 min (64 atoms, 15 k-points, cell with vacuum) on 16 vCPUs, summing to 63 min.", "r²SCAN single point (64 atoms, 48 k-points, cell with vacuum): 7.7 min on 32 vCPUs (AMD EPYC).", "r²SCAN single point with band energies, 3 runs (cell with vacuum): from 3.6 min (32 atoms, 25 k-points, bands at 28 k-points) to 22 min (64 atoms, 15 k-points, bands at 18 k-points) on 16 vCPUs, summing to 37 min.", "r²SCAN single point with band energies, 2 runs (8 atoms, bands at 1 k-point): 10 s (75 k-points) and 12 s (5×5×5 k-mesh) on 4 vCPUs (AMD EPYC).", "HSE06 single point with band energies, 2 runs (8 atoms, 75 k-points): 29 s (bands at 1 k-point) and 59 s (bands at 3 k-points) on 16 vCPUs (AMD EPYC).", "HSE06 single point, 3 runs: from 38 s (8 atoms, 75 k-points) to 16 min (24 atoms, 9 k-points, cell with vacuum) on 16 vCPUs, summing to 21 min.", "HSE06 single point, 2 runs (48 atoms, 6 k-points, cell with vacuum): 23 min to 2.7 h each on 32 vCPUs (AMD EPYC).", "Together these used 167 vCPU-hours.", "These runs were for 5 cuts of its faces together."]}}